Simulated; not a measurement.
{"formula": "ZnWO4", "space_group": "P2/c", "property": "sound speeds, the Debye temperature, and rough estimates of the thermal conductivity", "method": {"name": "Christoffel's equation for sound, starting from the crystal as relaxed in PBE+D3", "program": "dft", "run_in": "PBE+D3", "by_quantity": ["Debye temperature, longitudinal speed of sound, transverse speed of sound: PBE+D3, from the elastic constants"], "in_general": "The elastic constants, from strained cells in the ground state's own method, give the speeds and the Debye temperature. Cahill's model gives the conductivity of a glass, and Slack's formula a rough one for the crystal, with no scattering calculated and the anharmonicity guessed from Poisson's ratio. In our test on 51 measured crystals, with r²SCAN's elastic constants, Slack's was typically off by a factor of 2.6, either way. The ground state's own program gives the stresses. Our own scripts fit the elastic constants to them, and apply the published formulas."}, "structure": {"cell": {"a": 4.696, "b": 5.766, "c": 4.939, "beta": 90.63}, "sites": [["Zn", "2e", 0, 0.1803, 0.25], ["W", "2f", 0.5, 0.6819, 0.25], ["O", "4g", 0.2441, 0.1244, 0.597], ["O", "4g", 0.2829, 0.3946, 0.0634]], "relaxed_in": "PBE+D3", "starting_structure": "a measured one from the Crystallography Open Database"}, "values": {"longitudinal_sound_speed_of_a_polycrystal_in_km/s": 5.23, "shear_sound_speed_of_a_polycrystal_in_km/s": 2.54, "Debye_mean_of_the_sound_speeds_in_km/s": 2.82, "highest_sound_speed_in_any_direction_in_km/s": 5.99, "lowest_sound_speed_in_any_direction_in_km/s": 1.7, "acoustic_impedance_of_a_polycrystal_in_MRayl": 40.7, "Debye_temperature_from_the_elastic_constants_in_K": 376, "least_lattice_thermal_conductivity_at_300_K_by_Cahill's_model_in_W/(m_K)": 1.01, "lattice_thermal_conductivity_at_300_K_by_Slack's_formula_in_W/(m_K)": 2.7}, "notes_on_the_results": {"notes": ["Sound, from the elastic constants by the DFT code's PBE+D3: in a polycrystal 5.23 km/s lengthwise and 2.54 in shear, from a bulk modulus of 146 GPa, a shear modulus of 50.1 GPa and a density of 7.78 g/cm³. Its acoustic impedance is 40.7 MRayl.", "The three waves' speeds in km/s are 5.35, 2.89 and 1.71 along a; 4.99, 2.84 and 1.70 along b; 5.96, 2.91 and 2.84 along c. Over all directions they range from 1.70 to 5.99.", "Debye temperature: 376 K, from a mean speed of 2.82 km/s, which is over the single crystal's directions and weights the slowest waves most.", "Cahill's model gives 1.01 W/(m K) at 300 K for the conductivity that its lattice would have as a glass, which is roughly the least that it could have.", "Slack's formula gives 2.7 W/(m K) at 300 K, for 12 atoms in the primitive cell and a Grüneisen parameter of 2.10, which is only guessed from Poisson's ratio, 0.35. No scattering of phonons was calculated."]}, "run_times": {"this_calculation": ["PBE+D3 relaxation in a fixed cell for the elastic constants, 5 runs (12 atoms, 150 k-points): from 11 s (2 steps) to 33 s (6 steps) on 4 vCPUs (Intel Xeon), summing to 2.3 min.", "PBE+D3 relaxation in a fixed cell for the elastic constants, 4 runs (12 atoms, 150 k-points): from 18 s (7 steps) to 51 s (8 steps) on 16 vCPUs (Intel Xeon), summing to 2.6 min.", "Together these used 51 vCPU-minutes."]}}